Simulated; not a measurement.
{"formula": "Na2In2GeSe6", "space_group": "Cc", "property": "relaxed structure and ground state", "method": {"name": "SCAN", "program": "VASP 6.6.1", "in_general": "The crystal is relaxed with density functional theory in VASP, a plane-wave PAW code, using SCAN, a meta-GGA functional, with spin. DFT starts from a learned potential's guess (PET-MAD or PET-OMat) where that lies near the starting structure, and from the starting structure too where the guess goes far. A few collinear magnetic orders are tried wherever a moment survives, and the relaxation keeps the starting symmetry unless such an order lowers it. All this is at 0 K, for perfectly ordered crystals, without zero-point energy, spin–orbit coupling, a Hubbard U or long-range dispersion forces. VASP gives the energies, forces and stresses, and our own optimiser moves the atoms and the cell, with the stress corrected for the finite cutoff."}, "structure": {"cell": {"a": 12.69, "b": 8.208, "c": 12.91, "beta": 108.66}, "sites": [["Na", "4a", 0, 0.0752, 0], ["Na", "4a", 0.2194, 0.289, 0.6762], ["In", "4a", 0.0415, 0.4204, 0.3158], ["In", "4a", 0.3576, 0.0592, 0.0117], ["Ge", "4a", 0.2953, 0.2257, 0.2564], ["Se", "4a", 0.0223, 0.2771, 0.4866], ["Se", "4a", 0.2147, -0.0027, 0.8173], ["Se", "4a", 0.2178, 0.2481, 0.0658], ["Se", "4a", 0.2541, 0.462, 0.3424], ["Se", "4a", 0.4191, 0.2004, 0.6309], ["Se", "4a", 0.4909, 0.2312, 0.3047]], "relaxed_in": "SCAN", "starting_structure": "a measured one from the Crystallography Open Database", "before_relaxation": {"space_group": "Cc", "cell": {"a": 12.707, "b": 8.116, "c": 12.76, "beta": 108.7}, "sites": [["Na", "4a", 0, 0.0736, 0], ["Na", "4a", 0.2173, 0.317, 0.6601], ["In", "4a", 0.0325, 0.4233, 0.3082], ["In", "4a", 0.3487, 0.0663, 0.0032], ["Ge", "4a", 0.2877, 0.2244, 0.2525], ["Se", "4a", 0.0147, 0.2762, 0.4789], ["Se", "4a", 0.208, 0.006, 0.8069], ["Se", "4a", 0.2128, 0.2582, 0.0606], ["Se", "4a", 0.2452, 0.4588, 0.341], ["Se", "4a", 0.4122, 0.1953, 0.6214], ["Se", "4a", 0.4817, 0.2344, 0.2987]]}}, "values": {"volume_Å3_per_atom": 28.95, "density_g_per_cm3": 4.29, "formation_energy_eV_per_atom": -0.798, "band_gap_eV": 1.76, "least_direct_gap_eV": 1.76, "magnetic_order": "none"}, "measured": ["Measured at an unlisted temperature: a = 12.707 Å, b = 8.116 Å, c = 12.760 Å and β = 108.70° (Zhou et al., Dalton Transactions, 2016; COD 7038848). The relaxed volume is 2.2% larger. In the measured cell, the relaxed fractional coordinates put every atom within 0.27 Å of its measured place."], "notes_on_the_results": {"notes": ["Relaxed Na₂In₂GeSe₆: space group Cc, 22 atoms in the primitive cell, 28.95 Å³ per atom, 4.29 g/cm³", "Neighbours: Na1 has 5 Se at 2.90 to 3.15 Å [distorted NaSe₅ trigonal bipyramid]. Na2 has 4 Se (1 at 2.87, 2 at 2.89 and 1 at 3.02 Å) [NaSe₄, with angles of 96 to 123°]. In1 and In2 have 4 Se at 2.58 to 2.63 Å [InSe₄ tetrahedron, angles 93 to 117°]. Ge has 4 Se (2 at 2.35, 1 at 2.36 and 1 at 2.37 Å) [GeSe₄ tetrahedron, angles 103 to 117°]. Se1 and Se5 have 2 In at 2.58 to 2.60 Å (100 to 102° apart) and 2 Na at 2.87 to 2.92 Å. Se2, Se3 and Se6 have 1 Ge at 2.35 to 2.36 Å, 1 In at 2.61 to 2.63 Å (Ge–Se–In 98 to 103°) and 1 Na at 2.95 to 3.02 Å. Se4 has 1 Ge at 2.37 Å, 1 In at 2.63 Å and 2 Na at 2.89 and 3.15 Å. The shortest In–Ge distance is 3.75 Å, Na–Ge 3.75 Å and In–In 3.96 Å.", "DFT ends in this structure both from the starting structure and from a learned potential's guess.", "Formation energy: −0.798 eV per atom, from bcc Na (space group Im-3m), tetragonal In (space group I4/mmm), Ge (space group Fd-3m) and trigonal Se (space group P3_121).", "Magnetism: no moments survive from a start with parallel spins.", "Band gap (SCAN): 1.76 eV, direct, at Γ. The valence bands are as high at a point near k = (0, 0.17, 0), to within 0.01 eV. Here k is in the reciprocal axes of the conventional cell."]}, "run_times": {"this_calculation": ["The learned potential PET-MAD, first guess at the structure, which DFT may not use (22 atoms): 12 s on 4 vCPUs (AMD EPYC).", "VASP, SCAN single point, 3 runs (22 atoms): from 5.0 min (15 k-points, spin-polarised, light settings) to 15 min (32 k-points) on 16 vCPUs, summing to 28 min.", "The learned potential PET-OMat, finite-difference Hessian to precondition DFT's relaxation, 2 runs (22 atoms): 13 to 14 s each on 4 vCPUs (AMD EPYC).", "VASP, SCAN relaxation, 2 runs (22 atoms): 22 min (15 k-points, 3 steps) and 23 min (9 k-points, 4 steps) on 16 vCPUs (AMD EPYC).", "VASP, SCAN single point with band energies (22 atoms, 18 k-points, bands at 64 k-points): 34 min on 16 vCPUs (AMD EPYC).", "Together these used 29 vCPU-hours."]}}